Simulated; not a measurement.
{"series": "Knocking Hf, kicked with any ligands of its own, off bare amorphous HfO₂, along the normal, after a modification (added HF)", "what_changes": "the coverage, and with it the site", "about": "These values are gathered from the members' own records, and the series may have further members that aren't given here. A pair of members is compared in the methods that have both. The methods disagree on it if two put it in opposite orders, each by more than any stated margin, and it's otherwise too close to tell if one is within that margin. Signs are counted likewise. A percentage is null where the mean size is within the margin. Agreement between methods doesn't show that they're right.", "quantities": [{"quantity": "the least kick that takes it off, in eV", "methods_and_checks": ["Molecular dynamics in r²SCAN in VASP, on few k-points, with each threshold found to within 3%. Where surfaces are compared, each has one site, chosen for its few bonds to the host, and beside a foreign atom if any is. It needn't be the easiest site. A group's atoms all get the same velocity, and the threshold for a recoil of just one of them could be quite different. A sample was searched again in other functionals. Three thresholds in r²SCAN were checked against electron-beam damage. A threshold's largest part is the energy to free an atom, which was checked by 24 elements' cohesive energies, without zero-point or spin–orbit terms. In r²SCAN those are a mean of 0.36 eV (6%) off, and the differences between elements 0.51 eV (25%), of which 94% have the right sign. The three thresholds meet the marks that were set beforehand, and those differences miss theirs, of 20%. Neither check has a surface of this sort, so it's unchecked."], "members": [{"member": "none: Hf from atom 83, with 5 bonds to O", "note": "HfO₂ leaves. After a weaker kick it comes back while moving fast sideways, and might then bounce off. Its own record lists doubts.", "r²SCAN": 19.0}, {"member": "1 in the cell, or 0.8 per nm²: HfF from atom 92, with 5 bonds to O", "note": "HfFO₂ leaves. After a weaker kick it comes back while moving fast sideways, and might then bounce off. Its own record lists doubts.", "r²SCAN": 25.9}, {"member": "3 in the cell, or 2.5 per nm²: HfF from atom 63, with 5 bonds to F and O", "note": "HfF₃O leaves. Its own record lists doubts.", "r²SCAN": 16.2}, {"member": "6 in the cell, or 5.0 per nm²: HfF from atom 84, with 6 bonds to F and O", "note": "HfF₃(OH) leaves. Its own record lists doubts.", "r²SCAN": 11.7}, {"member": "9 in the cell, or 7.5 per nm²: HfF₂(OH₂) from atom 82, with 4 bonds to F and O", "note": "HfF₃(OH) leaves. Its own record lists doubts.", "r²SCAN": 10.2}, {"member": "12 in the cell, or 10.0 per nm²: HfF₃(OH₂) from atom 82, with 3 bonds to F", "note": "HfF₄ leaves. Its own record lists doubts.", "r²SCAN": 5.16}, {"member": "18 in the cell, or 15.1 per nm²: HfF₃ from atom 79, with 3 bonds to F", "note": "HfF₄ leaves. After a weaker kick it comes back while moving fast sideways, and might then bounce off. Its own record lists doubts.", "r²SCAN": 7.56}]}, {"quantity": "the frozen removal energy, in eV", "methods_and_checks": ["In VASP, on few k-points. The energy to take the kicked atoms far away with every atom frozen, theirs and the slab's, as single points on the r²SCAN structure. The slab and the free atoms are each neutral, and each the lowest that a few starting spins led to. The other methods start from r²SCAN's electronic states, and only rVV10 has long-range dispersion. Nothing relaxes, so it's more than a desorption energy. It can't be measured."], "members": [{"member": "none: Hf from atom 83, with 5 bonds to O", "note": "Its own record lists doubts.", "r²SCAN": 23.36, "r²SCAN+rVV10": 23.67, "PBEsol": 23.52, "RPBE": 21.24, "HSE06": 23.29}, {"member": "1 in the cell, or 0.8 per nm²: HfF from atom 92, with 5 bonds to O", "note": "Its own record lists doubts.", "r²SCAN": 19.28, "r²SCAN+rVV10": 19.62, "PBEsol": 18.96, "RPBE": 17.01, "HSE06": 19.32}, {"member": "3 in the cell, or 2.5 per nm²: HfF from atom 63, with 5 bonds to F and O", "note": "Its own record lists doubts.", "r²SCAN": 19.72, "r²SCAN+rVV10": 20.0, "PBEsol": 19.61, "RPBE": 17.57, "HSE06": 19.88}, {"member": "6 in the cell, or 5.0 per nm²: HfF from atom 84, with 6 bonds to F and O", "note": "Its own record lists doubts.", "r²SCAN": 20.52, "r²SCAN+rVV10": 20.89, "PBEsol": 20.12, "RPBE": 17.82, "HSE06": 20.48}, {"member": "9 in the cell, or 7.5 per nm²: HfF₂(OH₂) from atom 82, with 4 bonds to F and O", "note": "Its own record lists doubts.", "r²SCAN": 15.51, "r²SCAN+rVV10": 15.84, "PBEsol": 15.1, "RPBE": 13.3, "HSE06": 15.6}, {"member": "12 in the cell, or 10.0 per nm²: HfF₃(OH₂) from atom 82, with 3 bonds to F", "note": "Its own record lists doubts.", "r²SCAN": 10.84, "r²SCAN+rVV10": 11.22, "PBEsol": 10.34, "RPBE": 8.71, "HSE06": 11.11}, {"member": "18 in the cell, or 15.1 per nm²: HfF₃ from atom 79, with 3 bonds to F", "note": "Its own record lists doubts.", "r²SCAN": 11.0, "r²SCAN+rVV10": 11.33, "PBEsol": 10.49, "RPBE": 9.08, "HSE06": 11.22}], "agreement": {"margin": 0.1, "all methods": {"on_each_member's_sign": {"agree": 7, "disagree": 0}, "on_each_pair's_order": {"agree": 21, "disagree": 0}}, "r²SCAN+rVV10 against r²SCAN": {"on_each_member's_sign": {"agree": 7, "disagree": 0}, "on_each_pair's_order": {"agree": 21, "disagree": 0}, "mean_difference": 0.334, "mean_absolute_difference_as_percent_of_the_mean_size": 1.9, "mean_absolute_difference_in_changes_between_members_as_percent_of_their_mean_size": 0.7}, "PBEsol against r²SCAN": {"on_each_member's_sign": {"agree": 7, "disagree": 0}, "on_each_pair's_order": {"agree": 21, "disagree": 0}, "mean_difference": -0.299, "mean_absolute_difference_as_percent_of_the_mean_size": 2.0, "mean_absolute_difference_in_changes_between_members_as_percent_of_their_mean_size": 4.7}, "RPBE against r²SCAN": {"on_each_member's_sign": {"agree": 7, "disagree": 0}, "on_each_pair's_order": {"agree": 21, "disagree": 0}, "mean_difference": -2.21, "mean_absolute_difference_as_percent_of_the_mean_size": 12.9, "mean_absolute_difference_in_changes_between_members_as_percent_of_their_mean_size": 4.5}, "HSE06 against r²SCAN": {"on_each_member's_sign": {"agree": 7, "disagree": 0}, "on_each_pair's_order": {"agree": 21, "disagree": 0}, "mean_difference": 0.0957, "mean_absolute_difference_as_percent_of_the_mean_size": 0.7, "mean_absolute_difference_in_changes_between_members_as_percent_of_their_mean_size": 2.7}}}]}